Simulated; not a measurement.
{"formula": "La2Au2SnSi", "space_group": "P3m1", "property": "plasma frequency and Fermi velocity", "method": {"name": "r²SCAN", "program": "The DFT code and BoltzTraP2 26.3.1", "known_error": "In our tests on 28 metals, its plasma frequencies missed the measured ones by 13% in the median and were mostly too high, most of all in the magnets Fe and FeSn, at 1.7 and 2.6 times the measured."}, "notes": ["BoltzTraP2 interpolated the bands from 429 irreducible k-points. The sums over the Fermi surface are at 300 K, without spin–orbit coupling. The plasma frequency is Drude's, unscreened. All electrons are taken to have one mean free path λ, which isn't calculated. Correlations that make electrons heavier are left out."], "structure": {"cell": {"a": 4.557, "c": 8.401}, "sites": [["La", "1a", 0, 0, 0], ["La", "1a", 0, 0, 0.4806], ["Au", "1b", "1/3", "2/3", 0.2297], ["Au", "1c", "2/3", "1/3", 0.7124], ["Sn", "1b", "1/3", "2/3", 0.7586], ["Si", "1c", "2/3", "1/3", 0.252]], "relaxed_in": "r²SCAN", "starting_structure": "a calculated one from the Open Quantum Materials Database"}, "values": {"plasma_frequency_eV": 1.79, "rms_fermi_velocity_1e5_m_per_s": 3.03, "resistivity_times_mean_free_path_1e-16_ohm_m2": 56.5, "lowest_plasma_frequency_eV": 0.87, "highest_plasma_frequency_eV": 2.1, "resistivity_times_mean_free_path_along_best_axis_1e-16_ohm_m2": 43.4, "resistivity_times_mean_free_path_along_worst_axis_1e-16_ohm_m2": 143}, "ground_state": {"method": "r²SCAN", "program": "dft", "energy_above_hull_meV_per_atom": 45, "magnetic_order": "none"}, "notes_on_the_results": {"notes": ["The plasma frequency is 2.10 eV in the ab plane and 0.87 along c, with a root mean square of 1.79. On their own k-mesh, these sums have 0.34 states per eV and atom at the Fermi level.", "The resistivity times λ is 43.4 × 10⁻¹⁶ Ω m² in the ab plane and 143 along c, with a harmonic mean of 56.5."]}, "run_times": {"this_property": ["r²SCAN single point with band energies, 2 runs (6 atoms, 375 k-points): 23 s (bands at 69 k-points) and 39 s (bands at 192 k-points) on 4 vCPUs (AMD EPYC).", "r²SCAN single point with band energies, 3 runs (6 atoms, 375 k-points): from 14 s (bands at 429 k-points) to 19 s (bands at 320 k-points) on 16 vCPUs (AMD EPYC), summing to 49 s.", "BoltzTraP2, band interpolation and Boltzmann transport, 3 runs (6 atoms, 6 bands): from 4 s (69 irreducible k-points) to 5 s (429 irreducible k-points) on 4 vCPUs (AMD EPYC), summing to 13 s.", "Together these used 18 vCPU-minutes."]}}